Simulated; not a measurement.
{"formula": "Ca4Y3S8", "space_group": "C2/m", "property": "Bader charges", "method": {"name": "r²SCAN, with Bader's analysis of the density", "program": "our DFT code", "known_error": "In our tests on over 100 crystals, our DFT code's and VASP's mean charges of an element differed by 0.01 e in the median, and by about 0.3 e at most, in perchlorates, where our DFT code's match a calculation with all the electrons."}, "notes": ["Sites are numbered by element in the order of the structure's list, and are given only where an element's atoms differ by 0.05 e or more.", "A Bader charge is not an oxidation state: in a salt it's usually smaller, and in an alloy it also counts how the atoms share the space.", "Our own script averages the atoms' charges, and gives any maximum of the density on a bond between two like atoms of a non-metal or metalloid to those atoms.", "Electrons between the atoms, as in an electride, count as an atom's unless the density has a maximum there."], "structure": {"cell": {"a": 11.134, "b": 11.19, "c": 7.902, "beta": 134.59}, "sites": [["Ca", "2a", 0, 0, 0], ["Ca", "2d", 0, 0.5, 0.5], ["Ca", "4e", 0.25, 0.25, 0], ["Y", "2b", 0, 0.5, 0], ["Y", "4f", 0.25, 0.25, 0.5], ["S", "4g", 0, 0.2519, 0], ["S", "4h", 0, 0.2514, 0.5], ["S", "4i", 0.2526, 0, 0.506], ["S", "4i", 0.259, 0, 0.0079]], "relaxed_in": "r²SCAN", "starting_structure": "a calculated one from the Alexandria database"}, "values": {"mean_charges_e": {"Ca": 1.49, "Y": 1.96, "S": -1.48}, "charges_of_unlike_sites_e": {"S1": -1.53, "S2": -1.45, "S3": -1.47, "S4": -1.46}, "mean_basin_volumes_Å3": {"Ca": 12.9, "Y": 15.1, "S": 31.6}}, "ground_state": {"method": "r²SCAN", "program": "our DFT code", "energy_above_hull_meV_per_atom": 51, "magnetic_order": "none"}, "run_times": {"this_property": ["Our DFT code, r²SCAN single point with Bader charges (15 atoms, 300 k-points): 22 s on 16 vCPUs (AMD EPYC)."]}}